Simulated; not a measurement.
{"formula": "MgCr2O4", "space_group": "Cmcm", "property": "relaxed structure and ground state", "method": {"name": "r²SCAN0", "program": "dft", "in_general": "The crystal is relaxed with density functional theory in a plane-wave PAW code, using r²SCAN0, a hybrid of r²SCAN with a quarter of exact exchange, with spin. DFT starts from a learned potential's guess (PET-MAD or PET-OMat) where that lies near the starting structure, and from the starting structure too where the guess goes far. A few collinear magnetic orders are tried wherever a moment survives, and the relaxation keeps the starting symmetry unless such an order lowers it. All this is at 0 K, for perfectly ordered crystals, without zero-point energy, spin–orbit coupling, a Hubbard U or long-range dispersion forces. Here r²SCAN relaxes each crystal first and searches its magnetic orders. r²SCAN0 then relaxes it again on a coarser k-mesh, and its energy is corrected to the usual mesh by the change that r²SCAN shows between the two. In HSE06, where we tested it, that leaves an error of about 2 meV per atom in an insulator, and up to 20 in a metal. Where both functionals give a crystal no moments and a gap of over 0.15 eV, and r²SCAN shows that the coarser mesh displaces its structure, that is corrected in the same way."}, "values": {"volume_Å3_per_atom": 9.2, "density_g_per_cm3": 4.96, "formation_energy_eV_per_atom": -2.684, "band_gap_eV": 5.49, "least_direct_gap_eV": 5.74, "magnetic_order": "antiferromagnetic", "net_spin_moment_μB_per_formula_unit": 0.0, "largest_atomic_spin_moment_μB": 2.41}, "structure": {"cell": {"a": 2.836, "b": 9.444, "c": 9.618}, "sites": [["Mg", "4c", 0, 0.1123, 0.25], ["Cr", "8f", 0, 0.3675, 0.0713], ["O", "4a", 0, 0, 0], ["O", "4c", 0, 0.4617, 0.25], ["O", "8f", 0, 0.2711, 0.6137]], "relaxed_in": "r²SCAN0", "starting_structure": "a calculated one from the Materials Project", "before_relaxation": {"space_group": "Cmcm", "cell": {"a": 2.926, "b": 9.672, "c": 9.829}, "sites": [["Mg", "4c", 0, 0.1092, 0.25], ["Cr", "8f", 0, 0.3668, 0.0717], ["O", "4a", 0, 0, 0], ["O", "4c", 0, 0.4633, 0.25], ["O", "8f", 0, 0.2703, 0.6136]]}}, "notes_on_the_results": {"notes": ["Relaxed MgCr₂O₄: space group Cmcm, 14 atoms in the primitive cell, 9.20 Å³ per atom, 4.96 g/cm³", "Neighbours: Mg has 8 O (2 at 2.01, 4 at 2.22 and 2 at 2.63 Å). Cr has 6 O at 1.94 to 2.01 Å [CrO₆ octahedron, angles 83 to 97°]. O1 has 4 Cr at 2.01 Å and 2 Mg at 2.63 Å. O2 has 2 Cr at 1.94 Å and 2 Mg at 2.01 Å. O3 has 3 Cr (2 at 1.97 and 1 at 2.00 Å) and 2 Mg at 2.22 Å. The shortest Mg–Mg distance is 2.84 Å, Cr–Cr 2.84 Å and Mg–Cr 2.96 Å.", "Formation energy: −2.684 eV per atom, from hcp Mg (space group P6_3/mmc), antiferromagnetic bcc Cr (space group Im-3m) and O₂ molecules.", "Magnetism: antiferromagnetic, with no net moment. Spins are opposed in all of the Cr–Cr pairs at 2.84 Å and in all at 2.85 Å. The pairs that O bridges at over 140° are Cr–O–Cr at 4.02 Å (180°), all parallel. The moments within atomic spheres, whose radii are about 0.4 of each atom's shortest bond and so grow with it, are Cr ±2.41, O2 ±0.04 μB. r²SCAN searched the magnetic orders from 14 collinear starts, and its best with opposed spins was then relaxed in r²SCAN0, as were parallel spins. In r²SCAN0 it lies 52 meV per Cr below them. In r²SCAN itself, the best order with opposed spins lies 80 meV per Cr below parallel spins.", "r²SCAN had relaxed the crystal to 9.31 Å³ per atom.", "Band gap (r²SCAN0): 5.49 eV, indirect. The least direct gap is 5.74 eV. That is in the zone of the magnetic cell, which is twice as large as the crystal's primitive cell and folds its bands. On this structure r²SCAN's gap is 2.15 eV, and its least direct gap is 2.29 eV."]}, "run_times": {"this_calculation": ["r²SCAN single point, 19 runs: from 5 s (14 atoms, 48 k-points, spin-polarised, light settings) to 98 s (28 atoms, 160 k-points, spin-polarised) on 4 vCPUs, summing to 4.7 min.", "r²SCAN single point, 4 runs (spin-polarised): from 8 s (14 atoms, 324 k-points) to 11 s (28 atoms, 168 k-points) on 16 vCPUs, summing to 40 s.", "r²SCAN single point (28 atoms, 160 k-points, spin-polarised): 3 s on one H100 GPU.", "r²SCAN relaxation, 2 runs (spin-polarised, 6 steps): 58 s (28 atoms, 40 k-points) and 69 s (14 atoms, 80 k-points) on 4 vCPUs.", "r²SCAN relaxation, 2 runs (28 atoms, 40 k-points, spin-polarised, 6 steps): 8 to 9 s each on 16 vCPUs (AMD EPYC).", "r²SCAN0 single point, 2 runs (spin-polarised): 23 s (14 atoms, 40 k-points) and 31 s (28 atoms, 20 k-points) on 16 vCPUs (AMD EPYC).", "PBEsol+U single point, 2 runs (spin-polarised): 9 s (14 atoms, 24 k-points) and 13 s (28 atoms, 12 k-points) on 4 vCPUs (Intel Xeon).", "r²SCAN0 single point, 2 runs (spin-polarised): 45 s (14 atoms, 40 k-points) and 4.3 min (28 atoms, 20 k-points) on 16 vCPUs (AMD EPYC).", "r²SCAN0 relaxation, 2 runs (spin-polarised, 6 steps): 88 s (14 atoms, 40 k-points) and 4.0 min (28 atoms, 20 k-points) on 16 vCPUs (Intel Xeon).", "r²SCAN single point with band energies, 3 runs (28 atoms, 168 k-points, spin-polarised): from 19 s (bands at 26 k-points) to 25 s (bands at 109 k-points) on 16 vCPUs (AMD EPYC), summing to 64 s.", "r²SCAN0 single point with band energies (28 atoms, 40 k-points, bands at 4 k-points, spin-polarised): 99 s on 16 vCPUs (AMD EPYC).", "Together these used 4.5 vCPU-hours and 3 s of an H100."]}}